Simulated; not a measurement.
{"formula": "Mn3PdPt4", "space_group": "Cmmm", "property": "plasma frequency and Fermi velocity", "method": {"name": "r²SCAN", "program": "The DFT code and BoltzTraP2 26.3.1", "known_error": "In our tests on 28 metals, its plasma frequencies missed the measured ones by 13% in the median and were mostly too high, most of all in the magnets Fe and FeSn, at 1.7 and 2.6 times the measured."}, "notes": ["BoltzTraP2 interpolated the bands from 1884 irreducible k-points. The sums over the Fermi surface are at 300 K, without spin–orbit coupling. The plasma frequency is Drude's, unscreened. All electrons are taken to have one mean free path λ, which isn't calculated. Correlations that make electrons heavier are left out.", "These are the figures of the magnetic order that is given, and can change much with that order.", "The remaining notes are on the crystal's structure and ground state.", "r²SCAN can give a metal moments that are too large, or that the real one lacks, and can choose the wrong order.", "r²SCAN's large moments on Mn made several metals' volumes over 5% too large in our tests."], "values": {"plasma_frequency_eV": 4.47, "rms_fermi_velocity_1e5_m_per_s": 4.93, "resistivity_times_mean_free_path_1e-16_ohm_m2": 14.0, "lowest_plasma_frequency_eV": 4.01, "highest_plasma_frequency_eV": 4.71, "resistivity_times_mean_free_path_along_best_axis_1e-16_ohm_m2": 12.4, "resistivity_times_mean_free_path_along_worst_axis_1e-16_ohm_m2": 18.0, "spin_polarisation_of_current_percent": 32}, "structure": {"cell": {"a": 7.631, "b": 7.876, "c": 3.941}, "sites": [["Mn", "2a", 0, 0, 0], ["Mn", "4j", 0, 0.261, 0.5], ["Pd", "2b", 0.5, 0, 0], ["Pt", "4e", 0.25, 0.25, 0], ["Pt", "4h", 0.2371, 0, 0.5]], "relaxed_in": "r²SCAN", "starting_structure": "a calculated one from the Open Quantum Materials Database"}, "ground_state": {"method": "r²SCAN", "program": "dft", "energy_above_hull_meV_per_atom": 0, "magnetic_order": "ferrimagnetic"}, "notes_on_the_results": {"notes": ["The plasma frequency is 4.71 eV along b, 4.65 along c and 4.01 along a, with a root mean square of 4.47.", "The resistivity times λ is 12.4 × 10⁻¹⁶ Ω m² along b, 12.9 along c and 18.0 along a, with a harmonic mean of 14.0.", "The mean plasma frequency is 3.64 eV for the majority spin and 2.60 eV for the minority spin, which add in squares. In these sums the two spins have 0.17 and 0.30 states per eV and atom, with root-mean-square velocities of 6.74 and 3.56 × 10⁵ m/s. With one relaxation time, the current's spin polarisation is 32%, in favour of the majority spin."]}, "run_times": {"this_property": ["r²SCAN single point with band energies, 11 runs (8 atoms, 800 k-points, spin-polarised): from 16 s (bands at 361 k-points) to 37 s (bands at 320 k-points) on 16 vCPUs (AMD EPYC), summing to 4.7 min.", "BoltzTraP2, band interpolation and Boltzmann transport, 4 runs (8 atoms, 16 bands): from 16 s (112 irreducible k-points) to 41 s (1,884 irreducible k-points) on 4 vCPUs (AMD EPYC), summing to 94 s.", "Together these used 81 vCPU-minutes."]}}